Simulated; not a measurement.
{"title": "A matched pair for the selective deposition of Ru: Ru(EtCp)₂, with BuSH as the inhibitor, on TaN(100) and on SiOCH", "precursor": "Ru(EtCp)₂ [bis(ethylcyclopentadienyl)ruthenium]", "inhibitor": "BuSH [butanethiol]", "co-reactant": "H₂ [hydrogen]", "series": ["Selective deposition: Ru(EtCp)₂ [bis(ethylcyclopentadienyl)ruthenium], after BuSH [butanethiol], on two surfaces. The first is each member in turn, and the second is methylated amorphous SiO₂ (a model of SiOCH), with 2.8 Si–CH₃ and 1.4 OH per nm²", "Selective deposition: Ru(EtCp)₂ [bis(ethylcyclopentadienyl)ruthenium], after each inhibitor, on two surfaces. The first is bare cubic TaN(100), distorted, and the second is methylated amorphous SiO₂ (a model of SiOCH), with 2.8 Si–CH₃ and 1.4 OH per nm²"], "method": "Plane-wave PAW DFT, on periodic slabs. Learned potentials quenched any glass and proposed the poses and paths, and r²SCAN+rVV10 refined the lowest, so it gives the structures, bond lengths and charges. The other functionals' energies are single points on those structures, with hybrids only where the slab has a gap. A lower pose or path may exist, and only a few sorts of first reaction were searched. On a layer those were up to three sorts at what is left of the surface, and one attack on the inhibitor.", "known_errors": "Such calculations failed our test of whether they predict a measured selectivity. A kinetic rule, which we fixed beforehand, turned their energies into a call of growth on one surface, on the other, or with no selectivity. It was right for 22 of 50 published cases (44%), where always saying “no selectivity” is right for 25. Of the 25 selective cases it got 6 and had 3 backwards, and it called 9 of the other 25 selective. Where all the functionals agreed it was right for 19 of 38. On 24 further cases it got 11, as does that same guess. This tests the slabs, the energies and that rule together, and says nothing of any one energy's accuracy. The simpler comparisons of rates that are given here weren't tested themselves, and neither they nor the methods' agreement should be read as a forecast of whether or where a film grows. Each surface is one small, ideal patch, which is taken to stay as it is. A rate is that of the most reactive site that was found, however scarce, so a face with few such sites can seem as reactive as one with many. Steps, grain boundaries, dirt, later reactions, the precursor's decomposition in the gas and the growth of nuclei are left out, so a ratio of first steps' rates isn't a film's selectivity. This method's transition states missed our check against measurements: r²SCAN+rVV10 put 18 of 19, mostly of small molecules on silicon and metals, lower against the gas than experiments do, and was off by 0.38 eV on average (76% of their mean size, or 3.7 decades in a rate at 250 °C), and rev-vdW-DF2 by 0.30 eV (59%). A second check judged r²SCAN+rVV10's mean errors by pass marks that we fixed beforehand. Its measurements are mostly of small molecules, and its desorptions mostly of weakly bound ones, near 200 K. The 55 free-energy barriers to desorption from metals were 22% off, mostly too high, which passes, but is no better than guessing one value for all (rev-vdW-DF2 was 30% off, mostly too low, and misses). Without Au and Ag r²SCAN+rVV10's error is 32%, which would miss. The 31 on bare oxides and graphite were 18% off, which passes (rev-vdW-DF2 was 29% off, and misses). The 20 prefactors of desorption were 1.5 decades off, mostly too high, which only just passes, but is no better than guessing one value for all. The 16 free-energy barriers to a first reaction on metals were 26% off, mostly too low, which misses (rev-vdW-DF2 was 26% off, mostly too low, and misses). The 14 free-energy barriers to a layer's decomposition on metals were 51% off, mostly too high, which misses, and is no better than guessing one value for all (rev-vdW-DF2 was 50% off, and misses). The worst was four times too high, in a perfect layer that left its fragments no free site, and 3 more layers gave no value. The 10 chances that a precursor reacts at a collision were 4.2 decades off, too high in 8, which misses, and is no better than guessing one value for all (rev-vdW-DF2 was 4.0 decades off, too high in 8, and misses). About half of those references are our estimates from the dose that saturates a face, whereas the calculation is for its best site. The 12 chances that H₂ or CH₄ reacts at a collision with a metal were 1.6 decades off, too high in 12, which passes (rev-vdW-DF2 was 1.0 decades off, too high in 10, and passes). The 43 full layers' densities were 27% off, which misses. On metals the outcome was right for 42 of 43 molecules that react on heating, and 18 of 27 that leave whole, which misses. Another 5 of its slowest cases hadn't ended. No rate was checked for a precursor of Mo, Ru or Hf, on a native oxide, or for any precursor on a layer. The TaN(100) slab isn't in its lowest form. The values here count from the slab as it was prepared, unless they say otherwise. We didn't test whether a state has taken a lower form. Our TaN(100) has only three planes, which may be too few. The SiOCH slab may not be in its lowest form. ", "definitions": "Energies are electronic ones, in eV, with no zero-point term. A binding energy, a top and a reaction energy count from the surface and the molecule apart, and are negative where they lie lower. A reaction's top is its highest saddle, or what stands in for one, and its products may lie higher still. Its barrier is that top above the whole molecule's bound state, as it's given. No barrier was searched between that state and the gas or a path's start, so the desorption barrier is taken as the binding's size. A reaction's values are those of the site where its path was followed, and its product may lie lower at another. A table of the fastest reaction's rates takes each method's own fastest at each temperature. But on a layer each reaction's way in from the gas was followed too, and gives the top where it's the harder step. A layer's loss counts from the intact layer, with any co-reactant apart. It's that of one of the better-held molecules, so a weaker one may go sooner, and the last ones later. A method that has no value for it is given r²SCAN+rVV10's in the fates. Those and the uptakes are a freshly dosed layer's, before any co-reactant. A star marks what is bound to the surface, and ·H a molecule or ligand that has taken up a hydrogen.", "rates": {"about": "Rates are by transition-state theory, from each named method's energies on r²SCAN+rVV10's structures, with a value for each temperature. The spread is the range of the methods' logarithms. rev-vdW-DF2 and optB88-vdW are close kin, so their agreement shows little. Gases are ideal, with their translation, rigid rotation, symmetry number and spin. Calculated vibrations are r²SCAN+rVV10's harmonic ones, of the whole molecule and of the surface's light atoms that it engages. A small imaginary one counts as real, and any under 50 cm⁻¹ is raised to that. Estimated vibrations come from a rule of ours, which turns a gas's rigid motions into soft vibrations and is fitted to calculated ones, so their prefactors are only typical ones. On 919 calculated states, most of them outside that fit, it misses the free energy's thermal part by 12% on average (about 13-fold in a rate at 280 °C), and by far more with bulky ligands, so it's shifted to match a like calculated state where there is one. For a bulky precursor that is bonded or reacting on an insulator's layer, that shift instead comes from fits of ours to how tightly its structure is held, made on about 4,000 calculated states. With each face left out in turn, they miss those states' thermal part by 5% on average (about threefold in a rate at 250 °C). They're less sure in the most crowded states, and at a top that is no saddle. On a conductor's layer the same fits are used, and are less sure, since they were made on insulators. They're corrected there by half of their mean miss on the clean face, for that precursor or else for others. Every site is taken to cover 0.2 nm², to match the calculated one, to ignore its neighbours and to trap each molecule that strikes it while it's empty. Desorption follows from that by detailed balance. “At once” marks a constant over kT/h, about 10¹³ s⁻¹, where this theory fails and no spread is given. A reaction's rate is how fast an unreacted site is converted for good, if that were its only reaction. A product can fall back until its by-product leaves, or until a further step uses it up, which is assumed to take a second. Only the time that a site spends unreacted is counted, so a rate can exceed that step's. A layer's group that leaves as a molecule counts as lost only once it's in the gas. An H atom that splits off an arriving molecule on a metal is assumed not to return. The rate includes the wait for a molecule, so it can't exceed the collisions, and methods that all reach that limit may still differ on the barrier. Tunnelling, other conformers and a weakly bound molecule's free gliding are left out, so the spread isn't the whole error. These are single steps on an ideal face, and not rates of growth.", "celsius": [150, 250, 350], "pressures_Pa": {"precursor": 10, "inhibitor": 100, "co-reactant": 100}}, "surfaces": {"TaN(100)": {"is": "bare cubic TaN(100), distorted", "note": "Real cubic TaN has vacancies. This perfect, thin slab distorts, which lifts one top N in four and lowers the energy by about 0.17 eV for each top Ta. That pattern is this cell's, not a measured one, and an adsorbate can change it.", "work_function_eV": {"r²SCAN+rVV10": 3.34}}, "SiOCH": {"is": "methylated amorphous SiO₂ (a model of SiOCH), with 2.8 Si–CH₃ and 1.4 OH per nm²", "note": "This is one patch of 1.5 nm² of one glass, whose sites differ from each other and from other patches'. It has strained small rings, and hollows about 5 Å deep. Its methyls are all on top, where a real low-k film also has them inside, and often pores.", "slab's_band_edges_from_the_vacuum_eV": {"r²SCAN+rVV10": {"highest_filled": -7.73, "lowest_empty": -1.43}, "HSE06-D3(BJ)": {"highest_filled": -8.57, "lowest_empty": -1.24}}}}, "precursor_on_the_clean_surfaces": {"TaN(100)": {"cell": "1.54 nm², 96 atoms before the gas, 3×3 k-points and 510 eV", "doubts": ["Some of these results are doubtful; see the notes after them."], "whole_molecule": {"held_by": "no bond or hydrogen bond, going by distances", "shortest_distances_Å": {"its H to the face's Ta": 2.38}, "bader_charge_of_the_bound_molecule_e": -0.04, "binding_energy_eV": {"r²SCAN+rVV10": -1.19, "rev-vdW-DF2": -0.9, "optB88-vdW": -1.09, "spread": "0.29 eV (24%)"}, "vibrations": "calculated", "desorption": {"log10_prefactor_per_second_at_250_C": 17.5, "log10_rate_constant_per_second": {"r²SCAN+rVV10": [4.3, 6.8, 8.5], "rev-vdW-DF2": [7.7, 9.6, 10.9], "optB88-vdW": [5.4, 7.8, 9.3], "spread": [3.4, 2.8, 2.4]}}}, "fastest_reaction_by_r²SCAN+rVV10_at_250_C": {"equation": "Ru(EtCp)₂ → Ru(EtCp)* + EtCp*", "doubts": ["Some of these results are doubtful; see the notes after them."], "sort": "scission of its Ru–EtCp bond", "lengths_at_its_top_Å": {"Ru–C, parting": 2.4}, "bader_charge_of_the_gas's_atoms_at_its_end_e": -1.03, "vibrations": "calculated", "log10_prefactor_per_second_at_250_C": 12.4, "notes_on_the_results": {"doubts": ["One of its bonds parts where no saddle was located, so its saddle is that of another stage.", "Its reaction energy is that of a lower form of the product, to which no way was calculated."]}}, "other_reactions": [{"equation": "Ru(EtCp)₂ → C₁₄H₁₇Ru* + H*, by C–H scission, on the face's metal atoms", "doubts": ["Some of these results are doubtful; see the notes after them."], "notes_on_the_results": {"doubts": ["Its reaction energy is that of a lower form of the product, to which no way was calculated."]}}, {"equation": "Ru(EtCp)₂ → C₁₄H₁₇Ru* + H*, by C–H scission, with the H going to the face's N", "notes_on_the_results": {"doubts": ["At 250 °C its product mostly falls back."]}}], "notes_on_the_results": {"doubts": ["The single point of the bound molecule has a force of 0.10 eV/Å, where the run that made its structure had 0.02. That run had no spin, and the single point has moments."]}}, "SiOCH": {"cell": "1.45 nm², 109 atoms before the gas, 1×1 k-points and 540 eV", "whole_molecule": {"held_by": "no bond or hydrogen bond, going by distances", "shortest_distances_Å": {"its C to the face's H": 2.1}, "bader_charge_of_the_bound_molecule_e": 0.03, "binding_energy_eV": {"r²SCAN+rVV10": -0.84, "rev-vdW-DF2": -0.77, "optB88-vdW": -1.1, "HSE06-D3(BJ)": -0.97, "ωB97M-V": -0.9, "spread": "0.33 eV (39%)"}, "vibrations": "calculated", "desorption": {"log10_prefactor_per_second_at_250_C": 17.3, "log10_rate_constant_per_second": {"r²SCAN+rVV10": [8.6, 10.3, 11.4], "rev-vdW-DF2": [9.3, 10.9, 11.9], "optB88-vdW": [5.5, 7.8, 9.3], "HSE06-D3(BJ)": [7.0, 9.0, 10.3], "ωB97M-V": [7.8, 9.6, 10.8], "spread": [3.8, 3.1, 2.6]}}}, "fastest_reaction_by_r²SCAN+rVV10_at_250_C": {"equation": "O–H* + Ru(EtCp)₂ → O–Ru(EtCp)* + EtCpH", "doubts": ["Some of these results are doubtful; see the notes after them."], "sort": "exchange of its EtCp with the face's O–H", "lengths_at_its_top_Å": {"O–H, parting": 1.24, "H–C, forming": 1.35, "Ru–O, forming": 2.17}, "reaction_energy_with_the_by_product_in_the_gas_eV": {"r²SCAN+rVV10": 1.98, "rev-vdW-DF2": 1.89, "optB88-vdW": 1.57, "HSE06-D3(BJ)": 1.96, "ωB97M-V": 2.02, "spread": "0.45 eV (23%)"}, "desorption_barrier_of_the_by_product_eV": {"r²SCAN+rVV10": 1.73, "rev-vdW-DF2": 1.62, "optB88-vdW": 1.71, "HSE06-D3(BJ)": 1.57, "ωB97M-V": 1.57, "spread": "0.16 eV (9%)"}, "vibrations": "calculated", "log10_prefactor_per_second_at_250_C": 12.2, "notes_on_the_results": {"doubts": ["A stretch of its way has no located saddle, and a higher one may lie there."]}}}}, "inhibitor_on_the_clean_surfaces": {"TaN(100)": {"cell": "1.54 nm², 96 atoms before the gas, 3×3 k-points and 510 eV", "doubts": ["Some of these results are doubtful; see the notes after them."], "whole_molecule": {"held_by": "1 bond between its S and the face's Ta", "shortest_distances_Å": {"its S to the face's Ta": 2.63}, "bader_charge_of_the_bound_molecule_e": -0.03, "binding_energy_eV": {"r²SCAN+rVV10": -1.38, "rev-vdW-DF2": -1.22, "optB88-vdW": -1.32, "spread": "0.16 eV (12%)"}, "vibrations": "calculated", "desorption": {"log10_prefactor_per_second_at_250_C": 17.8, "log10_rate_constant_per_second": {"r²SCAN+rVV10": [2.5, 5.4, 7.4], "rev-vdW-DF2": [4.4, 7.0, 8.7], "optB88-vdW": [3.1, 5.9, 7.8], "spread": [1.9, 1.6, 1.3]}}}, "fastest_reaction_by_r²SCAN+rVV10_at_250_C": {"equation": "BuSH → SBu* + H*, by S–H scission, on the face's metal atoms", "doubts": ["Some of these results are doubtful; see the notes after them."], "sort": "scission of its S–H bond on the face's metal atoms", "lengths_at_its_top_Å": {"S–H, parting": 1.59}, "bader_charge_of_the_gas's_atoms_at_its_end_e": -1.01, "reaction_energy_eV": {"r²SCAN+rVV10": -2.78, "rev-vdW-DF2": -2.44, "optB88-vdW": -2.57, "spread": "0.34 eV (12%)"}, "vibrations": "calculated", "log10_prefactor_per_second_at_250_C": 13.0, "notes_on_the_results": {"doubts": ["Its reaction energy is that of a lower form of the product, to which no way was calculated."]}}, "other_reactions": [{"equation": "BuSH → SBu* + H*, by S–H scission, with the H going to the face's N", "r²SCAN+rVV10": {"reaction_energy_eV": -1.56}}, {"equation": "BuSH → SH* + C₄H₉*", "doubts": ["Some of these results are doubtful; see the notes after them."], "r²SCAN+rVV10": {"reaction_energy_eV": -3.07}, "notes_on_the_results": {"doubts": ["Its reaction energy is that of a lower form of the product, to which no way was calculated."]}}], "notes_on_the_results": {"doubts": ["The single point of the bound molecule has a force of 0.15 eV/Å, where the run that made its structure had 0.03. That run had no spin, and the single point has moments."]}}, "SiOCH": {"cell": "1.45 nm², 109 atoms before the gas, 1×1 k-points and 540 eV", "whole_molecule": {"held_by": "1 hydrogen bond between its S and the face's H and 1 hydrogen bond between its H and the face's O", "shortest_distances_Å": {"its S to the face's H": 2.22, "its H to the face's O": 2.27}, "bader_charge_of_the_bound_molecule_e": 0.06, "binding_energy_eV": {"r²SCAN+rVV10": -0.76, "rev-vdW-DF2": -0.75, "optB88-vdW": -0.96, "HSE06-D3(BJ)": -0.87, "ωB97M-V": -0.77, "spread": "0.21 eV (28%)"}, "vibrations": "calculated", "desorption": {"log10_prefactor_per_second_at_250_C": 16.9, "log10_rate_constant_per_second": {"r²SCAN+rVV10": [9.3, 10.8, 11.7], "rev-vdW-DF2": [9.4, 10.8, 11.8], "optB88-vdW": [6.8, 8.8, 10.1], "HSE06-D3(BJ)": [7.9, 9.6, 10.8], "ωB97M-V": [9.1, 10.6, 11.6], "spread": [2.6, 2.0, 1.7]}}}, "fastest_reaction_by_r²SCAN+rVV10_at_250_C": {"equation": "OH* + BuSH → SBu* + H₂O", "sort": "condensation of its S–H with the face's O–H group", "lengths_at_its_top_Å": {"S–H, parting": 1.76, "H–O, forming": 1.11, "Si–S, forming": 2.4}, "reaction_energy_with_the_by_product_in_the_gas_eV": {"r²SCAN+rVV10": 0.29, "rev-vdW-DF2": 0.25, "optB88-vdW": 0.14, "HSE06-D3(BJ)": 0.13, "ωB97M-V": 0.24, "spread": "0.16 eV (55%)"}, "desorption_barrier_of_the_by_product_eV": {"r²SCAN+rVV10": 0.32, "rev-vdW-DF2": 0.26, "optB88-vdW": 0.31, "HSE06-D3(BJ)": 0.26, "ωB97M-V": 0.28, "spread": "0.06 eV (19%)"}, "vibrations": "calculated and estimated", "log10_prefactor_per_second_at_250_C": 11.5}, "other_reactions": [{"equation": "BuSH → SBu* + H*, by S–H scission, opening one of the face's Si–O bonds", "r²SCAN+rVV10": {"reaction_energy_eV": -0.4}, "notes_on_the_results": {"doubts": ["At 250 °C its product mostly falls back."]}}]}}, "inhibitor_layers": {"TaN(100)": {"form": "a layer of C₄H₉S from BuSH, held by S–Ta bonds (BuSH → C₄H₉S* + ½ H₂)", "doubts": ["Some of these results are doubtful; see the notes after them."], "molecules_in_the_cell": 8, "molecules_per_nm2": 5.2, "height_Å": 6.9, "bonds_to_the_face": {"S–Ta": {"for_each_molecule": 2.0, "mean_Å": 2.61}}, "share_of_the_face_hidden_from_above": 1.0, "widest_opening_from_above_Å": 0.0, "widest_opening_with_one_missing_Å": 1.0, "energy_of_adding_the_first_eV": {"r²SCAN+rVV10": -2.35, "rev-vdW-DF2": -2.06, "optB88-vdW": -2.18, "spread": "0.29 eV (12%)"}, "loss_by_heat": {"equation": "C₄H₉S* → C₄H₉* + S*", "doubts": ["Some of these results are doubtful; see the notes after them."], "reaction_energy_eV": {"r²SCAN+rVV10": 1.23, "rev-vdW-DF2": 1.53, "optB88-vdW": 1.39, "spread": "0.30 eV (24%)"}, "vibrations": "estimated", "notes_on_the_results": {"doubts": ["A constrained structure stands in for its transition state, so its rate is rough.", "In C₄H₉S* → C₄H₉* + S* nothing was followed to the gas. Its products were reached by no joined path, and may still lie far above their lowest places. So the molecule may decompose nearly as fast as it crosses that top."]}}, "loss_by_H₂": {"equation": "C₄H₉S* + H₂ → BuSH + H*", "doubts": ["An estimate of a top's vibrations is raised by 0.07 eV at 500 K, which is the median excess of the calculated ones in like losses.", "Some of these results are doubtful; see the notes after them."], "reaction_energy_with_the_by_product_in_the_gas_eV": {"r²SCAN+rVV10": 1.95, "rev-vdW-DF2": 1.9, "optB88-vdW": 2.14, "spread": "0.24 eV (12%)"}, "vibrations": "calculated and estimated", "log10_rate_per_molecule_per_second": {"r²SCAN+rVV10": [-14.0, -10.4, -8.0], "rev-vdW-DF2": [-15.8, -12.0, -9.4], "optB88-vdW": [-16.9, -12.8, -10.1], "spread": [2.9, 2.4, 2.1]}, "notes_on_the_results": {"doubts": ["A constrained structure stands in for its transition state, so its rate is rough.", "This is of H₂'s binding. No bound state of the whole molecule was found."]}}, "notes_on_the_results": {"doubts": ["The program warned of the clean slab (uncompensated moments).", "The program warned of the cell with 4 molecules (changed order).", "The program warned of the cell with 5 molecules (density in vacuum).", "The program warned of the cell with 9 molecules (density in vacuum).", "The metal is weakly magnetic at some coverages and not at others, which may be the functional's or the k-mesh's doing."]}}, "SiOCH": {"no_layer": "No layer was built, since by r²SCAN+rVV10 the whole molecule leaves within a second even at 100 °C, and no reaction that was found would leave a lasting product within an hour at 1 kPa and up to 400 °C."}}, "precursor_on_a_full_layer": {"TaN(100)": {"cell": "1.54 nm², with 208 atoms in the slab and its layer, 3×3 k-points and a cutoff of 510 eV", "not_searched": ["The clean face's reaction Ru(EtCp)₂ → C₁₄H₁₇Ru* + H*, by C–H scission, with the H going to the face's N wasn't searched here."], "whole_molecule": {"held_by": "no bond or hydrogen bond, going by distances", "shortest_distances_Å": {"its Ru to an inhibitor's H": 3.18}, "height_of_its_Ru_above_the_undisturbed_layer's_highest_heavy_atom_Å": 3.4, "bader_charge_of_the_bound_molecule_e": 0.02, "binding_energy_eV": {"r²SCAN+rVV10": -0.54, "rev-vdW-DF2": -0.47, "optB88-vdW": -0.71, "spread": "0.24 eV (44%)"}, "vibrations": "estimated", "desorption": {"log10_rate_constant_per_second": {"r²SCAN+rVV10": ["at once", "at once", "at once"], "rev-vdW-DF2": ["at once", "at once", "at once"], "optB88-vdW": [11.2, "at once"]}}}}}, "precursor_on_a_layer_with_one_molecule_missing": {"TaN(100)": {"cell": "1.54 nm², with 194 atoms in the slab and its layer, 3×3 k-points and a cutoff of 510 eV", "not_searched": ["The clean face's reaction Ru(EtCp)₂ → C₁₄H₁₇Ru* + H*, by C–H scission, with the H going to the face's N wasn't searched here."], "whole_molecule": {"held_by": "no bond or hydrogen bond, going by distances", "shortest_distances_Å": {"its H to an inhibitor's H": 2.15}, "height_of_its_Ru_above_the_undisturbed_layer's_highest_heavy_atom_Å": 2.1, "bader_charge_of_the_bound_molecule_e": 0.01, "binding_energy_eV": {"r²SCAN+rVV10": -0.75, "rev-vdW-DF2": -0.63, "optB88-vdW": -0.92, "spread": "0.29 eV (39%)"}, "vibrations": "estimated", "desorption": {"log10_prefactor_per_second_at_250_C": 18.2, "log10_rate_constant_per_second": {"r²SCAN+rVV10": [10.6, 12.1, 13.0], "rev-vdW-DF2": [12.1, "at once", "at once"], "optB88-vdW": [8.6, 10.5, 11.7], "spread": [3.5, null, null]}}}}}, "comparison": {"about": "These are calculated steps on ideal slabs, and no forecast of whether or where a film grows, even where the methods agree. A rule that we built on such steps called 22 of 50 published cases of selective deposition rightly (44%), where always saying “no selectivity” gets 25. What follows comes from the same states as the rates above. The precursor's uptake is how often an empty site gains it for at least a second. Where the bound molecule stays that long, every collision is assumed to count, less any that a calculated saddle before that state turns back. Otherwise it's the collisions times the chance of its likeliest reaction that leaves its central atom there. It has a range where a product can fall back or carry that atom off, or where the whole molecule, if it ignored its neighbours, would fill most sites but leaves within a second, as the further step that uses that state up takes a second or no time. Where r²SCAN+rVV10 has a by-product leave within that second, its calculated exit is the further step, and gives no range. By our own criterion the inhibitor stays where a lone molecule takes the layer's form within 100 s at 100 Pa, and then can't return to the gas within a second. A form that loses an H to a metal, or an acidic one to a bare metallic nitride's N or a metal's adsorbed O (whose hop to the metal is assumed), stays instead unless it's over 0.2 eV uphill in free energy, with that H adsorbed or gone as H₂ at 0.1 Pa, and always where we lack the H's energy. The layer is then taken to be complete, unless heat removes one of its molecules, or takes one over the top of a scission on a metal (other than a β hydrogen's), within a second, which may only thin it, and the precursor then has no rate. Nor has it where a form that wouldn't last crosses such a top, or loses one of two fragments other than H, sooner than it returns to the gas. Otherwise, where no form stays the surface is taken to be clean, though a few molecules may still break there, and where only another form does, whose layer wasn't calculated, the precursor has no rate. A layer is full by our own cut-off on what a further molecule gains, and a missing molecule's site is as it was before the inhibitor came. Further bonds, cross-links and reactions of a molecule's leftover ligands are left out, and only a few sorts of loss were searched. A form that has given off a by-product is assumed not to return, though on a hydroxylated oxide it might, by taking a neighbouring OH's proton.", "the_inhibitor's_fate": {"TaN(100)": {"r²SCAN+rVV10": ["stays", "stays", "stays"], "rev-vdW-DF2": ["stays", "stays", "stays"], "optB88-vdW": ["stays", "stays", "stays"]}, "SiOCH": {"r²SCAN+rVV10": ["reacts too slowly to stay", "reacts too slowly to stay", "reacts too slowly to stay"], "rev-vdW-DF2": ["reacts too slowly to stay", "reacts too slowly to stay", "reacts too slowly to stay"], "optB88-vdW": ["reacts too slowly to stay", "reacts too slowly to stay", "reacts too slowly to stay"], "HSE06-D3(BJ)": ["reacts too slowly to stay", "reacts too slowly to stay", "reacts too slowly to stay"], "ωB97M-V": ["reacts too slowly to stay", "reacts too slowly to stay", "reacts too slowly to stay"]}}, "log10_of_the_precursor's_uptake_on_TaN(100)_over_that_on_SiOCH": {"without the inhibitor": {"r²SCAN+rVV10": ["16.7 to 20.6"], "rev-vdW-DF2": ["12.9 to 15.9", 11.8, 9.2], "optB88-vdW": ["11.7 to 15.4", 11.5, 8.9]}}, "at_250_C": {"the inhibitor": "By r²SCAN+rVV10, on TaN(100) the inhibitor stays, and on SiOCH it reacts too slowly to stay.", "without the inhibitor": "By r²SCAN+rVV10, on TaN(100) the precursor is taken up by reacting (Ru(EtCp)₂ → Ru(EtCp)* + EtCp*), at about 10^1 s⁻¹. On TaN(100) part of that reaction's way has no calculated top, so the rate may be too high. On SiOCH the precursor is taken up by reacting (O–H* + Ru(EtCp)₂ → O–Ru(EtCp)* + EtCpH), at under 10^-10 s⁻¹. On SiOCH part of that reaction's way has no calculated top, so the rate may be too high. Its calculated uptake is at least tenfold faster on TaN(100) by all 3 methods."}}, "run_times": {"about": "Measured hours of all the calculations that this pair draws on, most of which other records share. A card is a GPU.", "programs": ["dft", "dft", "PET-MAD-S 1.6.0", "dft-python", "simple-dftd3 1.7"], "r²SCAN+rVV10": {"core_hours": 7971.36, "card_hours": 0.04}, "rev-vdW-DF2": {"core_hours": 389.79}, "optB88-vdW": {"core_hours": 422.13}, "HSE06-D3(BJ)": {"core_hours": 0.17, "card_hours": 0.06}, "ωB97M-V": {"core_hours": 0.43, "card_hours": 0.14}, "searches, and other runs": {"core_hours": 1421.91, "card_hours": 0.23}}}